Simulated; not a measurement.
{"formula": "Ag3SbSe2S2", "space_group": "C2", "property": "point defect", "of": {"defect": "N on Se's site"}, "method": {"name": "HSE06 supercell at one k-point, with the atoms held where r²SCAN+rVV10 left them after a search in PBEsol, and corrected for its size", "program": "VASP 6.6.1, with our DFT code for the band gap and the permittivities, our DFT code for the step to the valence-band top, and pydefect 0.10.1 for the correction", "known_error": "Only two deep acceptors' levels were checked, which were 0.06 and 0.13 eV deeper than measured. Any check of this hybrid's levels against measurement, here or in the notes, used r²SCAN's step from the supercell's highest filled level to the valence-band top. None was repeated with the hybrid's own step, which is used here. That step is calculated in our DFT code, and is taken to be the same in VASP."}, "notes": ["Charges from +1 to −1 were calculated, in a supercell of 48 atoms whose images lie 10.7 Å apart. There, at one mean-value k-point, away from Γ, VASP relaxed ten defect structures with PBEsol, and then, with r²SCAN+rVV10, the best at each charge that the defect held. A relaxation stops, often at its first step in the second functional, once it is predicted to gain under 4 meV more in the first or 8 meV in the second, and that gain is counted. One that runs out of steps may have up to 50 meV left. The size correction (after Kumagai and Oba) uses a static permittivity of 10.7 to 14.6 by axis.", "Only the nearest neighbours are listed, so longer bonds may be left out.", "The remaining notes are on the crystal's structure and ground state.", "r²SCAN+rVV10 puts Cu's and Ag's filled d levels too high, so such a compound's gap is typically 0.6 to 1.1 eV too narrow, and can close."], "caution": "Some of these results are doubtful; see the notes after them.", "structure": {"cell": {"a": 12.639, "b": 5.698, "c": 6.149, "beta": 118.61}, "sites": [["Ag", "2a", 0, 0, 0], ["Ag", "4c", 0.2191, 0.3434, 0.2694], ["Sb", "2b", 0, 0.4438, 0.5], ["Se", "4c", 0.1435, 0.169, 0.8354], ["S", "4c", 0.1099, 0.6717, 0.3511]], "relaxed_in": "r²SCAN+rVV10", "starting_structure": "a calculated one from the Open Quantum Materials Database"}, "values": {"host_band_gap_eV": 1.08, "stable_charges": [0, -1], "transition_levels": [{"charges": "0/-1", "above_valence_band_eV": 0.45, "below_conduction_band_eV": 0.63}]}, "ground_state": {"method": "r²SCAN+rVV10", "program": "our DFT code", "energy_above_hull_meV_per_atom": 42, "magnetic_order": "none"}, "notes_on_the_results": {"notes": ["VASP then ran HSE06 on two of the defect's structures and on the perfect cell, with the atoms held. Those are the states that were stable in r²SCAN or might become so, and the hybrid hasn't tested any other charge. The valence-band top is the perfect cell's highest level, moved by HSE06's own step from its k-point to the true top, and the gap of 1.1 eV is HSE06's by our DFT code. These values leave out spin–orbit coupling, which hardly changes the ground state's gap. The step from the perfect cell's highest filled level to the valence-band top is 0.35 eV, by two HSE06 runs in our DFT code on r²SCAN+rVV10's structures: the perfect supercell at its one k-point, and the crystal's own cell on a k-mesh. Having only one k-point shifts that level, usually downwards through the exact exchange, and counting the step from it cancels that error.", "As the Fermi level rises through the gap, the defect's charge goes from 0 to −1. (0/−1) lies 0.45 eV above the valence-band top and 0.63 eV below the conduction-band bottom. No positive state was found to be stable in the gap.", "Counting from the valence-band top, the study from r²SCAN+rVV10's energies, in the same gap, has (0/−1) at 0.58 eV.", "At a charge of −1, it has 1 Sb at 1.95 Å and 3 Ag at 2.17 to 2.25 Å, where Se had 1 Sb at 2.53 Å and 3 Ag at 2.57 to 2.82 Å, and lies 0.4 Å off the site, and one Ag atom has moved 1.0 Å towards the defect's site. At a charge of 0, with one unpaired electron and 40% of the atoms' spin on one N, it has 1 Sb at 1.98 Å and 3 Ag at 2.13 to 2.23 Å, where Se had 1 Sb at 2.53 Å and 3 Ag at 2.57 to 2.82 Å, and lies 0.6 Å off the site, and one Ag atom has moved 1.2 Å towards the defect's site.", "At a charge of +1 at least one starting structure didn't settle, or rearranged the whole cell, and is left out.", "The remaining notes are on the crystal's structure and ground state.", "The crystal's relaxation moved far from the starting structure."]}, "run_times": {"this_property": ["Our DFT code, r²SCAN single point, 2 runs (8 atoms): 22 s (200 k-points) and 46 s (48 k-points) on 4 vCPUs.", "Our DFT code, r²SCAN single point with band energies (8 atoms, 120 k-points, bands at 172 k-points): 19 s on 16 vCPUs (AMD EPYC).", "Our DFT code, r²SCAN single point with band energies (8 atoms, 120 k-points, bands at 5 k-points): 25 s on 4 vCPUs (AMD EPYC).", "Our DFT code, HSE06 single point with band energies (8 atoms, 75 k-points, bands at 2 k-points): 96 s on 16 vCPUs (AMD EPYC).", "Our DFT code, r²SCAN single point with band energies (8 atoms, 5×5×5 k-mesh, bands at 4 k-points): 16 s on 4 vCPUs (AMD EPYC).", "Our DFT code, r²SCAN DFPT Γ-point phonons, permittivity and Born charges with their ground state (8 atoms, 200 k-points, further k-points of its own for the field's response): 2.3 min on 16 vCPUs (AMD EPYC).", "pydefect, finite-size charge corrections, 13 runs: 3 to 4 s each on 4 vCPUs (AMD EPYC), summing to 43 s.", "Our DFT code, HSE06 single point of the perfect supercell for the step to the valence-band top (48 atoms, 1 k-point): 20 s on 16 vCPUs (Intel Xeon).", "Our DFT code, HSE06 single point with band edges for the step to the valence-band top (8 atoms, 125 k-points): 15 s on 16 vCPUs (Intel Xeon).", "Its runs, timed or not, include those on the perfect crystal, and the semilocal search for the defect's structures."]}}